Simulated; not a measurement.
{"formula": "Li2PmCoH8", "space_group": "P-3m1", "property": "effective masses", "method": {"name": "r²SCAN without spin–orbit coupling or phonons, as the bare bands' conductivity masses, averaged over each edge's carriers at 300 K", "program": "Our DFT code and BoltzTraP2 26.3.1", "known_error": "We have no test on the edges of a gap that may lie between d levels, whose masses depend strongly on the functional."}, "notes": ["A carrier's mass is the harmonic mean over directions.", "The distance to the next band is the least at one k-point, among the states within 0.1 eV of the edge.", "Real 4f levels, which are left out, can lie within the gap, and then take the place of a band edge.", "The remaining notes are on the crystal's structure and ground state.", "Pm is calculated as trivalent, with its 4f electrons held in the core, so their moment and levels are left out. Its PAW file is pslibrary's, regenerated with an added f projector that was set by agreement with VASP.", "The gap in r²SCAN is typically 20 to 30% too narrow, by our tests."], "values": {"electron_mass_mₑ": 0.66, "electron_masses_by_direction_mₑ": {"in the ab plane": 0.83, "along c": 0.47}, "electron_density_of_states_mass_mₑ": 1.4, "effective_density_of_conduction_states_at_300_K_per_cm3": 4.4e+19, "conduction_bottom_at": "M", "distance_to_the_next_conduction_band_eV": 1.25, "hole_mass_mₑ": 0.32, "hole_masses_by_direction_mₑ": {"in the ab plane": 0.22, "along c": 4.5}, "hole_density_of_states_mass_mₑ": 0.56, "effective_density_of_valence_states_at_300_K_per_cm3": 1.1e+19, "valence_top_at": "Γ", "distance_to_the_next_valence_band_eV": 1.05}, "structure": {"cell": {"a": 4.336, "c": 5.956}, "sites": [["Li", "2d", "1/3", "2/3", 0.3894], ["Pm", "1a", 0, 0, 0], ["Co", "1b", 0, 0, 0.5], ["H", "2d", "1/3", "2/3", 0.054], ["H", "6i", 0.1625, 0.8375, 0.6504]], "relaxed_in": "r²SCAN", "starting_structure": "a calculated one from the Alexandria database"}, "ground_state": {"method": "r²SCAN", "program": "our DFT code", "energy_above_hull_meV_per_atom": 0, "magnetic_order_without_4f_moments": "none"}, "run_times": {"this_property": ["Our DFT code, r²SCAN single point with band energies (12 atoms, 108 k-points, bands at 80 k-points): 4 s on 4 vCPUs (AMD EPYC).", "Our DFT code, r²SCAN single point with band energies, 4 runs (12 atoms, 108 k-points): from 3 s (bands at 252 k-points) to 6 s (bands at 320 k-points) on 16 vCPUs, summing to 17 s.", "BoltzTraP2, band interpolation and Boltzmann transport (12 atoms, 2 bands, 506 irreducible k-points): 10 s on 4 vCPUs (AMD EPYC).", "Together these used 5.5 vCPU-minutes."]}}